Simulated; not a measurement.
{"formula": "C17H16HgO2S2", "space_group": "P2_1", "property": "effective masses", "method": {"name": "r²SCAN+rVV10 without spin–orbit coupling or phonons, as the bare bands' conductivity masses, averaged over each edge's carriers at 300 K", "program": "The DFT code and BoltzTraP2 26.3.1"}, "notes": ["A carrier's mass is the harmonic mean over directions.", "The distance to the next band is the least at one k-point, among the states within 0.1 eV of the edge.", "A density-of-states mass gives the effective density of states at 300 K, and can lie under the conductivity mass where a band isn't parabolic.", "Spin–orbit coupling on its heavy atoms can change the masses markedly.", "Values are capped at 50 mₑ. A heavier mass is only rough, and the interpolation's noise can make it far too light.", "Coordinates of k are in the reciprocal axes of the conventional cell.", "The remaining notes are on the crystal's structure and ground state.", "In a crystal of molecules, the gap in r²SCAN+rVV10 was typically 35 to 45% narrower than by G₀W₀ in our tests."], "caution": "Some of these results are doubtful; see the notes after them.", "structure": {"cell": {"a": 11.492, "b": 5.239, "c": 12.836, "beta": 93.74}, "sites": [["Hg", "2a", 0.0108, 0.0083, 0.1292], ["H", "2a", -0.0139, 0.1784, 0.6742], ["H", "2a", 0.0778, 0.1835, 0.5061], ["H", "2a", 0.1271, 0.2823, 0.2975], ["H", "2a", 0.1749, 0.8568, 0.7687], ["H", "2a", 0.2222, 0.5195, 0.4698], ["H", "2a", 0.2118, 0.9251, 0.4037], ["H", "2a", 0.2629, 0.4275, 0.9353], ["H", "2a", 0.2687, 0.8578, 0.6009], ["H", "2a", 0.275, 0.2544, 0.817], ["H", "2a", 0.3894, 0.7308, 0.1212], ["H", "2a", 0.3966, 0.4309, 0.8736], ["H", "2a", 0.403, 0.3569, 0.5609], ["H", "2a", 0.4597, 0.4112, 0.1738], ["H", "2a", 0.4463, 0.0303, 0.552], ["H", "2a", 0.435, 0.1732, 0.6765], ["H", "2a", 0.4543, 0.5783, 0.7156], ["C", "2a", 0.0477, 0.3285, 0.6585], ["C", "2a", 0.0745, 0.5168, 0.7334], ["C", "2a", 0.1002, 0.3302, 0.5636], ["C", "2a", 0.1544, 0.7072, 0.7119], ["C", "2a", 0.1804, 0.5196, 0.5431], ["C", "2a", 0.2073, 0.7079, 0.6173], ["C", "2a", 0.2181, 0.2323, 0.2934], ["C", "2a", 0.2256, 0.5652, 0.1569], ["C", "2a", 0.2617, 0.9138, 0.0262], ["C", "2a", 0.2651, 0.0346, 0.3533], ["C", "2a", 0.2856, 0.3719, 0.2261], ["C", "2a", 0.2962, 0.7401, 0.1024], ["C", "2a", 0.3209, 0.315, 0.8897], ["C", "2a", 0.383, 0.9723, 0.3486], ["C", "2a", 0.4039, 0.312, 0.2252], ["C", "2a", 0.4534, 0.1172, 0.2865], ["C", "2a", 0.4581, 0.206, 0.5963], ["O", "2a", 0.1166, 0.5628, 0.1485], ["O", "2a", 0.4215, 0.77, 0.4066], ["S", "2a", 0.1232, 0.9984, 0.9773], ["S", "2a", 0.3795, 0.0498, 0.9651]], "relaxed_in": "r²SCAN+rVV10", "starting_structure": "a measured one from the Crystallography Open Database"}, "values": {"electron_mass_mₑ": 5.7, "electron_masses_by_direction_mₑ": {"along b": 2.4, "at 6° from the normal to the bc plane": 11, "at 6° from c": 48}, "electron_density_of_states_mass_mₑ": 4.0, "effective_density_of_conduction_states_at_300_K_per_cm3": 2e+20, "conduction_bottom_at": "Γ", "distance_to_the_next_conduction_band_eV": 0.25, "hole_mass_mₑ": 18, "hole_masses_by_direction_mₑ": {"along b": 8.3, "along a": 24, "normal to the ab plane": "over 50"}, "hole_density_of_states_mass_mₑ": 13, "effective_density_of_valence_states_at_300_K_per_cm3": 1.1e+21, "valence_top_at": "near k = (0.49, 0.29, −0.46)", "distance_to_the_next_valence_band_eV": 0.0}, "ground_state": {"method": "r²SCAN+rVV10", "program": "dft", "energy_above_hull_meV_per_atom": 212, "magnetic_order": "none"}, "notes_on_the_results": {"notes": ["Holes, whose edge lies at a point near k = (0.49, 0.29, −0.46): 8.31 mₑ along b, 24.4 along a and 280 normal to the ab plane, with a harmonic mean of 18.2. Their density-of-states mass, with all bands and valleys, is 12.5 mₑ. At the edge's own wavevector, the next band lies 0.13 eV lower. Among the states within 0.1 eV of the edge, that vertical distance falls to zero.", "HSE06 puts the valence top near k = (0.5, 0.17, 0), so the holes' masses may differ from these.", "The remaining notes are on the crystal's structure and ground state.", "Its volume ends 8% smaller than in the measured structure from which it began. The calculation leaves out thermal and zero-point expansion."], "on_the_method": {"known_error": "We have no test on crystals of molecules or on bands as narrow as its electrons' and holes', whose masses depend strongly on the functional, and whose real carriers often hop as small polarons."}}, "run_times": {"this_property": ["r²SCAN+rVV10 single point with band energies, 6 runs (76 atoms, 12 k-points): from 19 s (bands at 1 k-point) to 6.8 min (bands at 320 k-points) on 16 vCPUs (Intel Xeon), summing to 19 min.", "BoltzTraP2, band interpolation and Boltzmann transport (76 atoms, 6 bands, 245 irreducible k-points): 3 s on 4 vCPUs (AMD EPYC).", "Together these used 5.2 vCPU-hours."]}}